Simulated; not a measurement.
{"formula": "Ag2InAlSe4", "space_group": "I-4", "property": "point defect", "of": {"defect": "Ag vacancy", "site": ["Ag", "2c", 0, 0.5, 0.25]}, "method": {"name": "HSE06 supercell at one k-point, with the atoms held where r²SCAN+rVV10 left them after a search in PBEsol, and corrected for its size", "program": "VASP 6.6.1, with our DFT code for the band gap and the permittivities, and pydefect 0.10.1 for the correction", "known_error": "This sort of defect wasn't checked systematically, but donors' levels deeper than 0.1 eV were 0.3 eV from measured ones on average, and anion vacancies' 0.5 eV."}, "notes": ["Charges from +1 to −1 were calculated, in a supercell of 48 atoms whose images lie 11.1 Å apart. There, at one mean-value k-point, away from Γ, VASP relaxed seven defect structures with PBEsol, and then, with r²SCAN+rVV10, the best at each charge that the defect held. A relaxation stops, often at its first step in the second functional, once it is predicted to gain under 4 meV more in the first or 8 meV in the second, and that gain is counted. One that runs out of steps may have up to 50 meV left. The size correction (after Kumagai and Oba) uses a static permittivity of 9.6 to 9.7 by axis. Of two sites it is on the one that is lowest at a charge of −1, by 0.06 eV in PBEsol. Its other charges were started only there, and on another site its levels may differ.", "A shallow level's depth isn't the hybrid's own, since the model takes its mass and permittivity from the study in r²SCAN.", "The remaining notes are on the crystal's structure and ground state.", "r²SCAN+rVV10 puts Cu's and Ag's filled d levels too high, so such a compound's gap is typically 0.6 to 1.1 eV too narrow, and can close."], "caution": "Some of these results are doubtful; see the notes after them.", "values": {"host_band_gap_eV": 1.61, "stable_charges": [0, -1], "transition_levels": [{"charges": "0/-1", "above_valence_band_eV": 0.09, "below_conduction_band_eV": 1.52, "kind": "shallow acceptor"}]}, "structure": {"cell": {"a": 6.051, "c": 11.316}, "sites": [["Ag", "2a", 0, 0, 0], ["Ag", "2c", 0, 0.5, 0.25], ["In", "2b", 0, 0, 0.5], ["Al", "2d", 0, 0.5, 0.75], ["Se", "8g", 0.2292, 0.2652, 0.632]], "relaxed_in": "r²SCAN+rVV10", "starting_structure": "a calculated one from the Materials Project"}, "ground_state": {"method": "r²SCAN+rVV10", "program": "our DFT code", "energy_above_hull_meV_per_atom": 1, "magnetic_order": "none"}, "notes_on_the_results": {"notes": ["VASP then ran HSE06 on two of the defect's structures and on the perfect cell, with the atoms held. Those are the states that were stable in r²SCAN or might become so, and the hybrid hasn't tested any other charge. The valence-band top is the perfect cell's highest level, moved by r²SCAN's step from its k-point to the true top, and the gap of 1.6 eV is HSE06's by our DFT code.", "As the Fermi level rises through the gap, the defect's charge goes from 0 to −1. (0/−1) is shallow: no deeper state of its hole was found, and a hydrogen-like model with a calculated band mass of 0.61 free-electron masses binds it by roughly 0.09 eV. No positive state was found to be stable in the gap.", "Counting from the valence-band top, the study from r²SCAN+rVV10's energies, in the same gap, has (0/−1) shallow, about 0.09 eV from the valence-band top by a hydrogen-like model.", "At a charge of −1, its 4 nearest Se (at first 2.65 Å away) move about 0.2 Å inwards.", "In HSE06 some of the charge is in a band at a charge of 0, so that state is left out.", "These further numbers aren't settled. A state at a charge of 0 isn't counted, since some of the charge is in a band. If it is counted, then by HSE06's own states, at 0 and −1, (0/−1) lies 0.09 eV above the valence-band top. The energy of so spread a hole depends on the cell. At its one k-point, the perfect crystal's highest filled level lies 0.15 eV below the valence-band top, and the hole gains up to 0.11 eV by exchange with itself."]}, "run_times": {"this_property": ["Our DFT code, r²SCAN single point, 2 runs (8 atoms): 12 s (200 k-points) and 14 s (4×4×4 k-mesh) on 4 vCPUs.", "Our DFT code, r²SCAN single point with band energies, 3 runs (8 atoms): from 7 s (5×5×5 k-mesh, bands at 4 k-points) to 13 s (4×4×4 k-mesh, bands at 3 k-points) on 4 vCPUs, summing to 31 s.", "Our DFT code, HSE06 single point with band energies (8 atoms, 75 k-points, bands at 2 k-points): 43 s on 16 vCPUs (AMD EPYC).", "Our DFT code, r²SCAN DFPT Γ-point phonons, permittivity and Born charges with their ground state (8 atoms, 5×5×5 k-mesh, 8×8×8 k-mesh for the density and further k-points of its own for the field's response): 3.4 min on 4 vCPUs (AMD EPYC).", "pydefect, finite-size charge corrections, 7 runs: 2 to 3 s each on 4 vCPUs, summing to 15 s.", "Its runs, timed or not, include those on the perfect crystal, and the semilocal search for the defect's structures."]}}